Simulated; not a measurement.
{"formula": "(C4H6O6)(C4H4N2)", "space_group": "P1", "property": "orbital make-up of the electronic states", "method": {"name": "r²SCAN+rVV10, with Löwdin's projections of the states", "program": "our DFT code", "known_error": "In our tests on 61 crystals, our DFT code and VASP agreed within 0.05 eV on a centre and 1 point on a share nine times in ten, but another choice of orbitals often changes a share by 10 to 60% of itself, and typically moves a centre by 0.1 eV, or by 0.3 for an early metal's d and 0.7 for a metal's p."}, "notes": ["Our DFT code projects the states on free atoms' orbitals, made orthogonal by Löwdin's method, and our own script averages over energy, so counts and shares are approximate.", "A shell's centre is the mean energy of the middle 80% of its filled states, over all its element's atoms, and its marks are the means around their 10% and 90% points. Its count includes its share of the bonds, so a formally empty shell has one too.", "Energies are from the valence-band top, and states are counted down to −12 eV. A shell may have gaps between its marks, so its centre is a mean and needn't be a level. Weight in a distant band can pull a mark far out, and the centre too.", "The shares of the highest filled and the lowest empty state are means over any states that are degenerate with them. Those within 0.3 eV can differ, since a flatter band nearby can outweigh that state.", "The rest of the states lies in shells that aren't named, such as most elements' outer s, or in no orbital, as between the atoms.", "The remaining notes are on the crystal's structure and ground state.", "In a crystal of molecules, the gap in r²SCAN+rVV10 was typically 35 to 45% narrower than by G₀W₀ in our tests."], "caution": "Some of these results are doubtful; see the notes after them.", "structure": {"cell": {"a": 4.815, "b": 5.304, "c": 9.377, "alpha": 93.84, "beta": 104.36, "gamma": 96.78}, "sites": [["C", "1a", 0, 0, 0], ["C", "1a", 0.0658, 0.7427, 0.1892], ["C", "1a", 0.3297, 0.3497, 0.5664], ["C", "1a", 0.4354, 0.6485, 0.7988], ["C", "1a", 0.4906, 0.2261, 0.4665], ["C", "1a", 0.5702, 0.494, 0.6984], ["C", "1a", 0.8269, 0.1337, 0.0669], ["C", "1a", 0.8956, 0.8785, 0.2562], ["H", "1a", 0.0446, 0.0458, 0.8962], ["H", "1a", 0.0159, 0.5557, 0.5476], ["H", "1a", 0.1641, 0.5864, 0.2403], ["H", "1a", 0.2081, 0.1956, 0.608], ["H", "1a", 0.2557, 0.6309, 0.9607], ["H", "1a", 0.5841, 0.2155, 0.2794], ["H", "1a", 0.6829, 0.3508, 0.7586], ["H", "1a", 0.6885, 0.8076, 0.6148], ["H", "1a", 0.722, 0.287, 0.0159], ["H", "1a", 0.8534, 0.8335, 0.3604], ["O", "1a", 0.1511, 0.5135, 0.4898], ["O", "1a", 0.3399, 0.5129, 0.8945], ["O", "1a", 0.4203, 0.874, 0.7894], ["O", "1a", 0.4546, 0.3054, 0.3347], ["O", "1a", 0.6512, 0.0698, 0.511], ["O", "1a", 0.773, 0.6557, 0.6492], ["N", "1a", 0.1139, 0.8029, 0.0603], ["N", "1a", 0.7748, 0.0717, 0.1939]], "relaxed_in": "r²SCAN+rVV10", "starting_structure": "a measured one from the Crystallography Open Database"}, "values": {"filled_shells": {"C 2p": {"electrons_per_atom": 2.5, "centre_eV": -5.45, "lower_mark_eV": -9.8, "upper_mark_eV": -1.2}, "H 1s": {"electrons_per_atom": 0.6, "centre_eV": -6.13, "lower_mark_eV": -10.2, "upper_mark_eV": -2.3}, "O 2p": {"electrons_per_atom": 4.7, "centre_eV": -3.56, "lower_mark_eV": -8.0, "upper_mark_eV": -0.6}, "N 2p": {"electrons_per_atom": 3.6, "centre_eV": -4.51, "lower_mark_eV": -10.2, "upper_mark_eV": -1.1}}, "shares_within_0.3_eV_of_the_valence_band_top_percent": {"O 2p": 73, "C 2p": 18, "H 1s": 3, "N 2p": 2, "the rest": 4}, "shares_within_0.3_eV_of_the_conduction_band_bottom_percent": {"N 2p": 53, "C 2p": 42, "O 2p": 1, "the rest": 4}, "shares_of_the_highest_filled_state_percent": {"O 2p": 73, "C 2p": 18, "H 1s": 3, "N 2p": 2, "the rest": 3}, "shares_of_the_lowest_empty_state_percent": {"N 2p": 52, "C 2p": 43, "O 2p": 1, "the rest": 4}}, "ground_state": {"method": "r²SCAN+rVV10", "program": "our DFT code", "energy_above_hull_meV_per_atom": 233, "magnetic_order": "none"}, "notes_on_the_results": {"notes": ["What a shell has below the lowest energy that is counted, as in the 2s bands of N, O and F, is left out, so its count can be short. That limit may run through a band here, so the marks and centres of H 1s and N 2p may depend on it.", "The remaining notes are on the crystal's structure and ground state.", "Its volume ends 8% smaller than in the measured structure from which it began. The calculation leaves out thermal and zero-point expansion.", "Another structure of this formula, a measured one (COD 2015322) in space group P2_1/c, made of separate C₄H₅O₃N molecules, lies 16 meV per atom below the crystal."]}, "run_times": {"this_property": ["Our DFT code, r²SCAN+rVV10 single point with density of states (26 atoms, 90 k-points, 792-point k-mesh for the density of states): 2.2 min on 16 vCPUs (Intel Xeon)."]}}